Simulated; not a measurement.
{"material": "amorphous Si₀.₆Mg₀.₄O₁.₆ on GaN", "family": "amorphous insulators on GaN and silicon carbide", "design": {"channel": "GaN", "host": "Si", "guest": "Mg", "share": 0.4, "nitrogen": 0}, "what": "one cell of amorphous Si₀.₆Mg₀.₄O₁.₆", "formula": "Mg18O72Si27", "method": "Quenched from the melt with the learned potential PET-MAD, which also gave the vibrations, and relaxed with its cell in r²SCAN (our DFT code). The gap with vibrations is from one snapshot, so its difference from the gap at rest is noisy. A gap is at Γ. It passes over one filled level for every 20 anions, and up to as many empty ones that are spread over fewer than ten atoms. The optical permittivity is from r²SCAN in VASP.", "check_against_measurements": {"summary": "Barriers for holes were compared with 18 photoemission values from three groups, mostly of simple oxides on GaN. A change of insulator within one group's values was 0.63 eV off, against 1.03 eV for predicting no change, but among the metal oxides alone it was hardly better than predicting no change. Barriers for electrons failed the same check (1.6 eV off, no better than no change), and oxynitrides, the interface's own dipole and the other properties are unchecked.", "properties": {"barrier for holes": {"bar": "missed, with an error in a change of 0.63 eV, where 0.5 was allowed and predicting no change gives 1.03", "least_change_taken_as_resolved": "0.65 eV"}}, "failed": {"barrier for electrons": "an error in a change of 1.63 eV, against a bar of 0.50 and 1.60 for predicting no change"}}, "known_limit": "Against 12 measured cases on GaN and SiC, ten of this method's conduction edges were within about 0.8 eV, as often high as low. MgO's was about 3 eV too low, and that of an oxide of Al and Ti 1.5 eV too high. So a change in the barrier for electrons between insulators was no better than predicting none.", "caveats": ["By our own rule, a cell is partly crystallised if its cations' strongest Bragg peak is over half a perfect crystal's. Glassy ones have 0.15 to 0.4 of it, and some lie between.", "The hybrid's gaps of these glasses can miss those of real films by about 2 eV either way. Silica's is 9.9 eV against a measured 8.9 (Afanas'ev and Stesmans, 2000), and MgO's barriers on GaN are 2.3 eV for holes and 0.1 for electrons, against a measured 1.2 and 2.8 (Supardan and colleagues, 2019)."], "quench_ps": 13.8, "partly_crystallised": false, "density_g_cm3": 2.507, "optical_permittivity_zz": 2.331, "gap_ev": {"r2scan": 4.484, "hse06": 5.592, "dielectric_dependent_pbe0": 8.139, "dielectric_dependent_pbe0_with_vibrations": 7.925}, "cations": {"Mg": {"anions_around": 4.444, "median_bond_angstrom": 2.024}, "Si": {"anions_around": 4.0, "median_bond_angstrom": 1.622}}, "largest_force_left_ev_angstrom": 0.055, "structure_from_learned_potential": {"lattice_angstrom": [[11.575, 0.0, 0.0], [0.0, 11.575, 0.0], [0.0, 0.0, 11.575]], "sites_fractional": [["O", 0.5254, 0.1103, 0.7177], ["Mg", 0.8651, 0.1534, 0.2249], ["O", 0.0038, 0.7091, 0.9589], ["O", 0.7874, 0.9654, 0.5278], ["Mg", 0.6119, 0.286, 0.5443], ["O", 0.111, 0.8972, 0.3547], ["Mg", 0.6409, 0.7355, 0.8394], ["O", 0.968, 0.5386, 0.134], ["O", 0.6187, 0.9378, 0.1243], ["Mg", 0.339, 0.6805, 0.4607], ["O", 0.2855, 0.3935, 0.9416], ["O", 0.139, 0.914, 0.5887], ["O", 0.2426, 0.8441, 0.8432], ["O", 0.7161, 0.1591, 0.5632], ["O", 0.476, 0.1196, 0.0984], ["O", 0.4811, 0.2859, 0.2484], ["O", 0.822, 0.3116, 0.2591], ["O", 0.2765, 0.2101, 0.1371], ["Si", 0.5374, 0.5345, 0.608], ["Si", 0.979, 0.0701, 0.9606], ["O", 0.7212, 0.5984, 0.087], ["O", 0.9714, 0.9366, 0.9177], ["O", 0.425, 0.8229, 0.1864], ["O", 0.5148, 0.7864, 0.5239], ["O", 0.9497, 0.152, 0.8479], ["Mg", 0.1759, 0.6943, 0.8921], ["Si", 0.9036, 0.8211, 0.9692], ["O", 0.1706, 0.7166, 0.492], ["Mg", 0.491, 0.4291, 0.3509], ["Mg", 0.479, 0.1178, 0.8852], ["O", 0.5977, 0.4155, 0.6457], ["Si", 0.4381, 0.1148, 0.609], ["O", 0.4771, 0.6225, 0.0993], ["Mg", 0.6497, 0.0148, 0.6449], ["Si", 0.7387, 0.5042, 0.978], ["O", 0.9303, 0.1049, 0.6171], ["O", 0.066, 0.1589, 0.2266], ["Si", 0.6381, 0.7624, 0.5904], ["O", 0.3678, 0.0864, 0.3], ["Si", 0.3015, 0.509, 0.7005], ["O", 0.1149, 0.0886, 0.0077], ["O", 0.4783, 0.7639, 0.8745], ["O", 0.1238, 0.1014, 0.7168], ["Si", 0.5562, 0.8568, 0.2174], ["O", 0.4782, 0.3066, 0.8646], ["Si", 0.6079, 0.0741, 0.0863], ["O", 0.4301, 0.2385, 0.5436], ["Si", 0.3684, 0.8354, 0.9101], ["O", 0.1041, 0.5302, 0.3151], ["Si", 0.401, 0.179, 0.2051], ["Si", 0.2358, 0.516, 0.2689], ["O", 0.4383, 0.5436, 0.7161], ["O", 0.5628, 0.9138, 0.3425], ["O", 0.3135, 0.4376, 0.351], ["O", 0.6293, 0.7324, 0.224], ["Si", 0.1408, 0.1898, 0.1133], ["Si", 0.9986, 0.3773, 0.5636], ["O", 0.7387, 0.7543, 0.4934], ["O", 0.9595, 0.8126, 0.5037], ["O", 0.1059, 0.3252, 0.4869], ["O", 0.8987, 0.8445, 0.1063], ["O", 0.105, 0.5217, 0.9587], ["Si", 0.9991, 0.17, 0.7178], ["Si", 0.974, 0.5665, 0.2736], ["O", 0.2982, 0.7398, 0.0222], ["O", 0.8924, 0.1189, 0.0556], ["O", 0.6704, 0.3712, 0.4089], ["Si", 0.9805, 0.5729, 0.0002], ["O", 0.7879, 0.7836, 0.9101], ["O", 0.3458, 0.867, 0.4238], ["Mg", 0.2375, 0.0242, 0.8717], ["Si", 0.1792, 0.4191, 0.0233], ["Mg", 0.7617, 0.2118, 0.9953], ["O", 0.655, 0.8517, 0.6939], ["O", 0.4829, 0.5503, 0.4819], ["O", 0.0968, 0.3102, 0.0512], ["O", 0.3065, 0.174, 0.8599], ["O", 0.5066, 0.0163, 0.5268], ["O", 0.8824, 0.3359, 0.4904], ["Mg", 0.2512, 0.9936, 0.3595], ["Si", 0.3692, 0.7037, 0.1378], ["Mg", 0.1229, 0.6044, 0.6031], ["Si", 0.097, 0.8336, 0.4804], ["O", 0.951, 0.7007, 0.279], ["O", 0.2116, 0.5972, 0.7588], ["O", 0.7144, 0.3726, 0.0196], ["Si", 0.8081, 0.3825, 0.3779], ["O", 0.2945, 0.3692, 0.7271], ["O", 0.3189, 0.0487, 0.6432], ["O", 0.8698, 0.5074, 0.3458], ["O", 0.2332, 0.4746, 0.1372], ["O", 0.6404, 0.0986, 0.9523], ["O", 0.9966, 0.5094, 0.5922], ["O", 0.8722, 0.5189, 0.9342], ["Mg", 0.6513, 0.3233, 0.2027], ["Mg", 0.275, 0.353, 0.5015], ["Mg", 0.9866, 0.8612, 0.251], ["Si", 0.8328, 0.8514, 0.4574], ["O", 0.1766, 0.1026, 0.4762], ["O", 0.8966, 0.1194, 0.3938], ["O", 0.3904, 0.97, 0.9369], ["O", 0.0015, 0.3044, 0.6877], ["O", 0.6521, 0.5515, 0.881], ["O", 0.302, 0.6462, 0.2528], ["O", 0.2686, 0.5166, 0.5651], ["Mg", 0.8006, 0.7531, 0.2095], ["Mg", 0.5583, 0.4364, 0.8107], ["O", 0.6251, 0.6371, 0.6495], ["O", 0.6944, 0.1568, 0.1594], ["Mg", 0.0563, 0.1893, 0.395], ["Si", 0.3405, 0.3054, 0.8477], ["Si", 0.1858, 0.044, 0.6011], ["Si", 0.4755, 0.9021, 0.4514], ["Si", 0.8328, 0.1008, 0.5156], ["Si", 0.6011, 0.6037, 0.1615], ["O", 0.8313, 0.8807, 0.3225], ["O", 0.5953, 0.4909, 0.2355]]}, "structure_after_r2scan": {"lattice_angstrom": [[11.392, 0.091, -0.005], [0.091, 11.591, 0.313], [-0.005, 0.313, 11.785]], "sites_fractional": [["O", 0.5271, 0.098, 0.7141], ["Mg", 0.8626, 0.152, 0.2297], ["O", 0.0055, 0.7169, 0.9572], ["O", 0.7891, 0.9628, 0.5272], ["Mg", 0.6077, 0.2817, 0.552], ["O", 0.1107, 0.9022, 0.3563], ["Mg", 0.6465, 0.7412, 0.843], ["O", 0.9664, 0.5523, 0.1358], ["O", 0.6229, 0.936, 0.1308], ["Mg", 0.3399, 0.6721, 0.4705], ["O", 0.2893, 0.3899, 0.9477], ["O", 0.138, 0.9076, 0.5888], ["O", 0.2457, 0.849, 0.836], ["O", 0.7119, 0.1528, 0.5627], ["O", 0.472, 0.1126, 0.109], ["O", 0.4814, 0.2895, 0.2398], ["O", 0.8093, 0.308, 0.2649], ["O", 0.2746, 0.2115, 0.1407], ["Si", 0.5409, 0.5271, 0.6024], ["Si", 0.9814, 0.0763, 0.9657], ["O", 0.7167, 0.6013, 0.0769], ["O", 0.9769, 0.9449, 0.9243], ["O", 0.4208, 0.8237, 0.1863], ["O", 0.5131, 0.7802, 0.5279], ["O", 0.9533, 0.1565, 0.849], ["Mg", 0.1771, 0.6989, 0.8831], ["Si", 0.9061, 0.829, 0.973], ["O", 0.1714, 0.7147, 0.4913], ["Mg", 0.4969, 0.4249, 0.3498], ["Mg", 0.4821, 0.1147, 0.8782], ["O", 0.5929, 0.405, 0.6514], ["Si", 0.4376, 0.106, 0.6073], ["O", 0.476, 0.6271, 0.1011], ["Mg", 0.6517, 0.0012, 0.6419], ["Si", 0.7398, 0.5095, 0.9751], ["O", 0.9235, 0.0988, 0.6267], ["O", 0.0626, 0.1602, 0.2293], ["Si", 0.6432, 0.7512, 0.5851], ["O", 0.3696, 0.0947, 0.3118], ["Si", 0.3021, 0.5139, 0.6989], ["O", 0.1162, 0.094, 0.0158], ["O", 0.4818, 0.7661, 0.8749], ["O", 0.1226, 0.0908, 0.7167], ["Si", 0.553, 0.8541, 0.2206], ["O", 0.4835, 0.3045, 0.8673], ["Si", 0.6066, 0.0736, 0.0906], ["O", 0.4266, 0.234, 0.5451], ["Si", 0.3698, 0.8378, 0.908], ["O", 0.1018, 0.5249, 0.3126], ["Si", 0.4013, 0.1812, 0.2086], ["Si", 0.2354, 0.5143, 0.2665], ["O", 0.441, 0.5499, 0.7076], ["O", 0.5593, 0.9062, 0.343], ["O", 0.3174, 0.4401, 0.3533], ["O", 0.6298, 0.7287, 0.2247], ["Si", 0.1378, 0.1918, 0.116], ["Si", 0.9971, 0.3748, 0.5559], ["O", 0.7383, 0.758, 0.483], ["O", 0.9604, 0.8097, 0.5039], ["O", 0.1079, 0.3264, 0.4829], ["O", 0.9035, 0.8443, 0.108], ["O", 0.1113, 0.5305, 0.9649], ["Si", 0.9976, 0.165, 0.7179], ["Si", 0.9702, 0.5686, 0.2738], ["O", 0.2974, 0.7477, 0.019], ["O", 0.8923, 0.1226, 0.0573], ["O", 0.6632, 0.3746, 0.4191], ["Si", 0.9832, 0.5811, 0.003], ["O", 0.7881, 0.7983, 0.9144], ["O", 0.3414, 0.8681, 0.4268], ["Mg", 0.2398, 0.0262, 0.8586], ["Si", 0.1831, 0.4202, 0.0279], ["Mg", 0.7585, 0.2144, 0.9952], ["O", 0.6617, 0.8337, 0.6881], ["O", 0.4819, 0.5447, 0.4792], ["O", 0.0931, 0.3153, 0.053], ["O", 0.3069, 0.1762, 0.8577], ["O", 0.5054, 0.0093, 0.5263], ["O", 0.881, 0.3318, 0.4861], ["Mg", 0.2482, 0.0005, 0.3621], ["Si", 0.366, 0.7082, 0.1355], ["Mg", 0.1137, 0.6021, 0.6007], ["Si", 0.0989, 0.8338, 0.4803], ["O", 0.9488, 0.7023, 0.2869], ["O", 0.2091, 0.6015, 0.753], ["O", 0.7135, 0.3765, 0.0178], ["Si", 0.7995, 0.3808, 0.3773], ["O", 0.2968, 0.3763, 0.7352], ["O", 0.3181, 0.0402, 0.6463], ["O", 0.8622, 0.5042, 0.3379], ["O", 0.2369, 0.4661, 0.1417], ["O", 0.6378, 0.1004, 0.9576], ["O", 0.9898, 0.506, 0.5805], ["O", 0.8772, 0.5244, 0.938], ["Mg", 0.6483, 0.3246, 0.1893], ["Mg", 0.2772, 0.3563, 0.5026], ["Mg", 0.9941, 0.8616, 0.2493], ["Si", 0.8348, 0.8556, 0.4535], ["O", 0.1729, 0.101, 0.4794], ["O", 0.8993, 0.1208, 0.4005], ["O", 0.392, 0.9705, 0.9335], ["O", 0.0026, 0.2985, 0.6793], ["O", 0.656, 0.5569, 0.8732], ["O", 0.292, 0.6466, 0.2421], ["O", 0.2665, 0.5172, 0.5659], ["Mg", 0.7996, 0.7675, 0.2179], ["Mg", 0.5626, 0.4385, 0.8117], ["O", 0.6404, 0.6192, 0.6314], ["O", 0.6933, 0.1567, 0.1572], ["Mg", 0.056, 0.1952, 0.3939], ["Si", 0.3431, 0.307, 0.853], ["Si", 0.1836, 0.0363, 0.6019], ["Si", 0.4732, 0.8983, 0.4531], ["Si", 0.833, 0.0988, 0.5192], ["Si", 0.6033, 0.6052, 0.1596], ["O", 0.8373, 0.8931, 0.3206], ["O", 0.6011, 0.4891, 0.2333]]}, "run_times": ["r²SCAN and HSE06 on the channel's crystal in our DFT code (4 atoms): 11 s on 16 vCPUs (Intel Xeon).", "melt, quench and vibrations of the glass with PET-MAD, 6 runs (117 atoms): 1,470 to 2,475 s each on 4 vCPUs (AMD EPYC, Intel Xeon).", "r²SCAN relaxation of the glass in our DFT code, 6 runs (117 atoms): 83 to 596 s each on 16 vCPUs (AMD EPYC, Intel Xeon).", "levels of the glass in our DFT code, once with HSE06 and twice with dielectric-dependent PBE0, 6 runs (117 atoms): 192 to 571 s each on 16 vCPUs (AMD EPYC, Intel Xeon).", "melt and quench of the insulator on the channel with PET-MAD, 10 runs (307 atoms): 1,361 to 2,527 s each on 16 vCPUs (AMD EPYC, Intel Xeon).", "r²SCAN relaxation of the stack in our DFT code, 10 runs (397 atoms): 345 to 885 s each on 16 vCPUs (AMD EPYC, Intel Xeon)."]}